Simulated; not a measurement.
{"material": "amorphous In₈₅W₁₅ oxide", "family": "amorphous oxide semiconductors", "design": {"base": "In", "second": "W", "second_percent": 15, "third": null, "third_percent": 0, "fourth": null, "fourth_percent": 0}, "nominal_atomic_percent": {"In": 31.19, "O": 63.3, "W": 5.5}, "method": "One cell of this glass, which learned potentials quenched from the melt and DFT then relaxed. One cell's values scatter about the glass's. Springs kept the hot anions from pairing. So fast a quench leaves more disorder than a real glass has, and the composition may really crystallise or unmix. VASP then calculated the cells in r²SCAN+rVV10 at one k-point, without spin. A cell counts as relaxed if no force is over 0.15 eV/Å. A learned potential proposes how the ions follow a strain or a field, and directions in which it slides are pinned. That can leave one cell's modulus a fifth too high. The moduli are Voigt's averages, an upper bound. Neighbours are counted within 1.32 times the cation's usual distance to its three nearest anions, and their means are over the cations. The mean bond length averages each kind of bond's median. The formation energy is from the elements' crystals and molecules, whose runs had their own cutoff and k-meshes, with no correction. The electrons' responses are plain r²SCAN's. ε∞ is from our DFT code, by perturbation theory on a 3×3×3 mesh, with the cells as VASP had relaxed them. The ions' part of κ is VASP's, with Born charges from a finite field at one k-point. The spectrum is VASP's, of independent electrons on a 3×3×3 mesh, with the empty bands raised by HSE06's shift. Tauc's line is fitted where α is 30,000 to 200,000 per cm, and no gap is given where it ends well below the cells' lowest transitions. The index is at 633 nm, from our DFT code's ε∞, with that spectrum's dispersion.", "check_against_measurements": {"summary": "Against measurements on dense films and bulk glasses of oxides and oxynitrides, this method's mean error, and its root-mean-square error in a change, were: density 1% low and 5% (45 cases); Young's modulus 18% low and 21% (29 cases); index 1% high and 3% (34 cases); dielectric constant κ 3% low and 37% (76 cases); Tauc gap 13% low and 23% (31 cases, and 1 with no value). Over amorphous materials of all sorts, they were 1% high and 2% for 50 bond lengths, and 1% high and 13% for 53 coordination numbers. No formation energy or thermal conductivity was compared. Those cases had ε∞ from VASP's finite field at one k-point, so the index and κ with our DFT code's ε∞ haven't been compared with measurements.", "properties": {"density": {"bar": "met", "least_change_taken_as_resolved": "12%"}, "Young's modulus": {"bar": "missed, with an error in a change of 21% (23% among films), against a bar of 11% and 64% for predicting no change", "least_change_taken_as_resolved": "26%"}, "refractive index": {"bar": "missed, with an error in a change of 4.1% among films, against a bar of 3.5% and 19% for predicting no change", "least_change_taken_as_resolved": "7%"}, "dielectric constant κ": {"bar": "missed, with an error in a change of 37% (45% among films), against a bar of 15% and 90% for predicting no change", "least_change_taken_as_resolved": "57%"}, "mean bond length": {"bar": "missed, with an error in a change of 2.7% among films, against a bar of 2% and 22% for predicting no change", "least_change_taken_as_resolved": "4%"}, "mean coordination number": {"bar": "missed, with an error in a change of 13% (15% among films), against a bar of 10% and 69% for predicting no change", "least_change_taken_as_resolved": "17%"}}}, "atoms_in_the_cell": {"In": 32, "O": 66, "W": 6}, "density_g_per_cm3": 7.098, "youngs_modulus_gpa": 102.771, "mean_coordination": 5.789, "mean_bond_length_angstrom": 2.127, "formation_energy_ev_per_atom": -1.899, "static_dielectric_constant": 18.496, "refractive_index": 2.178, "tauc_gap_ev": 3.074, "bulk_modulus_gpa": 105.12, "shear_modulus_gpa": 38.432, "electronic_dielectric_constant": 4.495, "hse06_gap_between_levels_at_gamma_ev": 2.506, "failures": [], "structure_from_the_learned_potential": {"cubic_cell_side_angstrom": 11.121, "positions_angstrom": {"In": [[2.126, 7.862, 10.529], [0.767, 10.954, 9.379], [2.274, 1.093, 6.465], [7.968, 10.803, 9.129], [7.528, 7.924, 3.367], [1.261, 8.938, 5.069], [0.027, 3.659, 6.786], [10.879, 6.678, 2.272], [2.942, 5.194, 1.772], [9.531, 10.147, 6.236], [4.093, 3.972, 7.135], [8.548, 2.113, 1.168], [4.649, 5.878, 9.823], [5.902, 10.948, 2.86], [9.142, 4.286, 3.655], [3.392, 8.827, 7.515], [10.478, 5.006, 10.498], [6.351, 8.748, 0.254], [4.751, 7.236, 5.017], [10.798, 1.126, 3.957], [9.769, 2.187, 9.16], [5.103, 2.699, 1.072], [6.201, 9.946, 6.099], [1.947, 5.632, 5.098], [9.693, 6.805, 5.485], [3.067, 2.551, 3.736], [7.034, 7.453, 8.005], [2.153, 2.906, 9.693], [7.557, 4.495, 7.848], [0.677, 2.947, 1.448], [2.699, 0.503, 1.124], [5.876, 4.392, 4.362]], "O": [[2.773, 7.573, 5.834], [1.977, 4.347, 6.673], [7.762, 9.539, 7.457], [7.172, 1.044, 7.5], [3.641, 7.673, 9.144], [0.132, 3.714, 8.989], [10.135, 2.994, 0.093], [7.877, 4.242, 1.66], [0.696, 2.067, 5.493], [8.294, 9.485, 10.792], [6.352, 0.718, 4.96], [9.973, 8.596, 2.149], [10.405, 4.79, 5.207], [4.208, 5.178, 5.373], [8.153, 6.196, 6.818], [7.596, 3.157, 4.391], [10.807, 10.111, 11.107], [6.452, 6.361, 4.232], [3.753, 2.247, 5.642], [2.525, 9.6, 0.638], [5.727, 9.221, 4.214], [8.269, 4.834, 9.863], [4.336, 1.95, 8.425], [5.708, 5.418, 8.062], [7.447, 9.612, 2.019], [6.832, 6.893, 1.435], [10.934, 10.357, 4.687], [4.617, 3.845, 2.775], [1.556, 7.593, 1.602], [0.527, 7.081, 4.306], [0.468, 6.711, 9.944], [4.372, 1.141, 10.922], [2.202, 10.18, 6.48], [10.816, 8.5, 6.716], [5.39, 8.115, 6.831], [1.285, 1.317, 10.924], [10.064, 2.699, 2.763], [6.278, 3.335, 6.438], [9.204, 7.803, 8.926], [6.688, 1.505, 1.776], [9.976, 0.108, 8.343], [9.245, 6.259, 0.574], [3.626, 6.633, 0.447], [9.107, 6.336, 3.392], [5.956, 10.371, 9.851], [3.356, 4.41, 9.082], [1.054, 8.905, 8.902], [9.501, 0.311, 2.011], [10.917, 6.056, 7.484], [8.985, 3.037, 7.324], [4.146, 1.008, 2.568], [2.823, 3.326, 0.705], [5.875, 4.535, 0.045], [2.635, 9.555, 3.437], [4.768, 10.645, 7.469], [2.994, 10.623, 9.351], [8.565, 8.609, 5.05], [8.246, 1.369, 10.291], [1.474, 1.436, 2.694], [1.952, 4.336, 3.412], [3.621, 6.973, 3.128], [0.604, 5.058, 1.179], [4.812, 9.146, 1.633], [9.008, 1.048, 5.416], [1.387, 1.525, 8.261], [6.543, 7.12, 10.059]], "W": [[7.42, 1.847, 5.929], [10.843, 7.567, 8.399], [7.506, 5.527, 0.416], [3.147, 8.477, 2.151], [9.434, 9.889, 1.086], [4.54, 0.335, 9.181]]}}, "structure_relaxed_by_dft": {"cubic_cell_side_angstrom": 11.092, "positions_angstrom": {"In": [[2.123, 7.846, 10.533], [0.755, 10.924, 9.324], [2.337, 1.111, 6.465], [7.943, 10.763, 9.119], [7.489, 7.89, 3.367], [1.267, 8.918, 5.077], [0.042, 3.569, 6.733], [10.874, 6.657, 2.306], [2.989, 5.175, 1.796], [9.496, 10.117, 6.213], [4.09, 3.96, 7.143], [8.528, 2.118, 1.159], [4.628, 5.879, 9.804], [5.896, 10.931, 2.869], [9.093, 4.272, 3.632], [3.385, 8.807, 7.516], [10.428, 4.999, 10.462], [6.316, 8.736, 0.247], [4.741, 7.208, 5.022], [10.78, 1.091, 3.904], [9.736, 2.178, 9.133], [5.098, 2.701, 1.08], [6.204, 9.906, 6.076], [1.946, 5.606, 5.12], [9.662, 6.763, 5.481], [3.009, 2.534, 3.734], [7.034, 7.432, 7.987], [2.12, 2.914, 9.621], [7.526, 4.466, 7.831], [0.683, 2.971, 1.447], [2.711, 0.525, 1.089], [5.837, 4.343, 4.378]], "O": [[2.758, 7.547, 5.855], [1.986, 4.269, 6.658], [7.744, 9.496, 7.453], [7.112, 1.027, 7.51], [3.661, 7.688, 9.163], [0.091, 3.729, 8.928], [10.127, 2.975, 0.084], [7.859, 4.242, 1.661], [0.785, 2.041, 5.386], [8.267, 9.438, 10.759], [6.394, 0.682, 4.945], [9.978, 8.568, 2.143], [10.343, 4.726, 5.206], [4.178, 5.166, 5.377], [8.127, 6.155, 6.799], [7.572, 3.125, 4.397], [10.763, 10.112, 11.06], [6.435, 6.308, 4.235], [3.803, 2.247, 5.596], [2.525, 9.591, 0.639], [5.703, 9.17, 4.198], [8.242, 4.798, 9.833], [4.181, 1.969, 8.363], [5.676, 5.388, 8.044], [7.452, 9.595, 2.02], [6.788, 6.895, 1.449], [10.895, 10.296, 4.641], [4.591, 3.85, 2.771], [1.545, 7.613, 1.62], [0.517, 7.049, 4.337], [0.491, 6.68, 9.905], [4.411, 1.162, 10.859], [2.2, 10.169, 6.489], [10.796, 8.52, 6.714], [5.374, 8.095, 6.835], [1.306, 1.314, 10.839], [10.047, 2.702, 2.752], [6.257, 3.31, 6.437], [9.197, 7.725, 8.885], [6.681, 1.513, 1.795], [9.931, 0.107, 8.321], [9.195, 6.274, 0.552], [3.64, 6.638, 0.485], [9.083, 6.325, 3.384], [5.917, 10.31, 9.801], [3.306, 4.449, 9.076], [1.08, 8.874, 8.879], [9.477, 0.317, 2.024], [10.984, 6.051, 7.393], [8.932, 2.988, 7.271], [4.142, 1.019, 2.553], [2.813, 3.319, 0.709], [5.85, 4.524, 0.043], [2.642, 9.557, 3.465], [4.76, 10.658, 7.414], [2.985, 10.61, 9.31], [8.517, 8.575, 5.058], [8.173, 1.396, 10.249], [1.463, 1.413, 2.644], [1.925, 4.339, 3.403], [3.593, 6.968, 3.147], [0.588, 5.073, 1.167], [4.801, 9.173, 1.642], [9.028, 1.041, 5.422], [1.286, 1.548, 8.177], [6.545, 7.08, 10.045]], "W": [[7.435, 1.843, 5.942], [10.851, 7.532, 8.356], [7.47, 5.538, 0.409], [3.143, 8.482, 2.164], [9.405, 9.859, 1.095], [4.527, 0.354, 9.127]]}}, "run_times": ["melt and quench on the learned potential PET-MAD-S 1.6 (100 atoms): 3,240 s on 16 vCPUs (Intel Xeon).", "r²SCAN response to a field in our DFT code, 4 runs (100 to 104 atoms): 34 to 41 s each on one H100."]}